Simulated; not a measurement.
{"formula": "LiSm2IrO6", "space_group": "P2_1/c", "property": "electronic permittivity and Born charges", "method": {"name": "HSE06 perturbation theory, with the ions held, on the structure from r²SCAN, in its magnetic order and averaged over that order's domains", "program": "our DFT code", "known_error": "In our tests of HSE06 on 15 magnetic insulators, beside four in which it gave no value or didn't finish, the electronic permittivity was typically 6% from the measured one, and no crystal's mean error was much over 10%, except in two compounds of Eu, whose values were 20 and 51% too high, but no tested crystal had 4f in the core or had a moment on a 4d or 5d metal."}, "notes": ["The indices and the reflectance, at normal incidence, hold well below the gap and above the vibrations, and the polarisability is by Clausius and Mossotti's relation. A single permittivity is a mean over directions, and the single index and the reflectance follow from the mean electronic permittivity. The principal indices are listed lowest first, and the birefringence is their spread.", "Tensors have x along a and y in the plane of a and b, and a Born tensor is that of the atom at its site's listed position, with a row for each direction of the field. An element's sites are numbered in the structure's order.", "The structure's stability wasn't tested in HSE06.", "The values leave out spin–orbit coupling.", "The remaining notes are on the crystal's structure and ground state.", "Sm is calculated as trivalent, with its 4f electrons held in the core, so their moment and levels are left out. Its PAW file is pslibrary's, regenerated with an added f projector that was set by agreement with VASP.", "Sm's empty 4f level may really lie below the conduction band, and narrow the gap.", "The ground state's values with spin–orbit coupling are our DFT code's without it, plus the changes that VASP finds in r²SCAN, since our DFT code can't add it with our PAW files that hold 4f electrons in the core.", "The magnetic orders were compared without spin–orbit coupling, which is strong on Ir, and can change which is lowest.", "r²SCAN can choose the wrong magnetic order, or give one to a crystal that really has none."], "caution": "Some of these results are doubtful; see the notes after them.", "values": {"electronic_permittivity": 5.19, "refractive_index": 2.28, "principal_refractive_indices": [2.192, 2.296, 2.345], "birefringence": 0.153, "reflectance_below_the_gap": 0.152, "electronic_polarisability_Å3_per_formula_unit": 16.3, "electronic_permittivity_tensor": [[5.07, 0, 0.23], [0, 5.5, 0], [0.23, 0, 5.01]], "born_charges_e": [{"site": "Li", "mean": 1.49, "tensor": [[1.41, 0.11, -0.19], [-0.24, 1.6, 0.05], [0.26, 0.03, 1.45]]}, {"site": "Sm", "mean": 4.03, "tensor": [[4.15, 0.06, 0.31], [0.45, 4.15, 0.38], [-0.13, 0.61, 3.78]]}, {"site": "Ir", "mean": 4.77, "tensor": [[4.57, 0.88, 0.15], [1.3, 5.31, 0.26], [0.67, 0.46, 4.44]]}, {"site": "O1", "mean": -2.32, "tensor": [[-2.88, 0.23, -0.36], [0.15, -2.08, 0.2], [-0.41, 0.06, -2.0]]}, {"site": "O2", "mean": -2.52, "tensor": [[-2.08, -0.71, -0.51], [-0.62, -3.47, -0.66], [-0.43, -0.59, -1.99]]}, {"site": "O3", "mean": -2.32, "tensor": [[-2.18, 0.22, 0.58], [0.29, -2.06, 0.26], [0.51, 0.33, -2.73]]}]}, "structure": {"cell": {"a": 5.336, "b": 5.72, "c": 9.215, "beta": 123.4}, "sites": [["Li", "2a", 0, 0, 0], ["Sm", "4e", 0.2269, 0.0755, 0.7453], ["Ir", "2d", 0.5, 0, 0.5], ["O", "4e", 0.1437, 0.1869, 0.4481], ["O", "4e", 0.2755, 0.7132, 0.4477], ["O", "4e", 0.3517, 0.032, 0.2503]], "relaxed_in": "r²SCAN", "starting_structure": "a measured one from the Crystallography Open Database"}, "ground_state": {"method": "r²SCAN", "program": "our DFT code", "energy_above_hull_meV_per_atom": 0, "magnetic_order_without_4f_moments": "antiferromagnetic"}, "notes_on_the_results": {"notes": ["Where the gap without exact exchange is narrow or closed, as it is here, HSE06's electronic permittivity can be far off.", "The remaining notes are on the crystal's structure and ground state.", "The ground state's band edges weren't searched for again with spin–orbit coupling, so its gap with that may be too wide.", "Without a U, the gap in r²SCAN of a compound with moments on an open d shell can be several times too narrow.", "By the formula's charges, its Ir has four 5d electrons, and in an octahedron spin–orbit coupling usually leaves such an ion with no moment (J = 0). So the real crystal may well have no moments on Ir, and no order of them. In our tests K₂OsBr₆ and Ba₂YIrO₆ kept their moments even with the coupling, though both are really non-magnetic (Warzanowski et al., doi:10.1103/PhysRevB.108.125120, 2023; and Hammerath et al., arXiv:1707.06027, 2017)."]}, "run_times": {"this_property": ["Our DFT code, HSE06 single point (40 atoms, 16 k-points, spin-polarised): 18 min on 16 vCPUs (AMD EPYC).", "Our DFT code, HSE06 DFPT permittivity and Born charges with their ground state (40 atoms, 16 k-points, spin-polarised): 75 min on 32 vCPUs (AMD EPYC).", "Together these used 45 vCPU-hours."]}}